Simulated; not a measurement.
{"formula": "Cd8Te7Se", "space_group": "F-43m", "property": "band gap under pressure", "method": {"name": "r²SCAN+rVV10, from cells of slightly less and more volume with the shape and atoms relaxed, at 0 K", "program": "dft", "known_error": "In our tests of r²SCAN on nine mostly stiff crystals without moments, the gap's dE/d ln V was on average 1.0 eV from the measured one and its dE/dP 7 meV per GPa, though a soft crystal's error per GPa can be many times that."}, "notes": ["The slopes leave out spin–orbit coupling, which can change them.", "The remaining notes are on the crystal's structure and ground state.", "Without spin–orbit coupling, a narrow gap in r²SCAN+rVV10 of a compound of Sb, Te, Hg or Tl can be too wide as well as too narrow.", "With spin–orbit coupling a gap in r²SCAN+rVV10 is usually too narrow, so it needn't be nearer the real one than the gap without."], "caution": "The crystal's structure or ground state is in some doubt; see the notes after the results.", "values": {"gap_slope_with_pressure_meV_per_GPa": 50.6, "gap_slope_with_log_volume_eV": -2.22, "least_direct_gap_slope_with_log_volume_eV": null, "hydrostatic_bulk_modulus_GPa": 43.8}, "structure": {"cell": {"a": 12.931}, "sites": [["Cd", "16e", 0.1254, 0.1254, 0.1254], ["Cd", "16e", 0.6201, 0.6201, 0.6201], ["Te", "4a", 0, 0, 0], ["Te", "24g", 0.5011, 0.25, 0.25], ["Se", "4b", 0.5, 0.5, 0.5]], "relaxed_in": "r²SCAN+rVV10", "starting_structure": "an ordered model of a disordered alloy, made by putting other elements into a structure from the Materials Project or the Crystallography Open Database and relaxing it with the learned potential PET-OMat"}, "ground_state": {"method": "r²SCAN+rVV10", "program": "dft", "energy_above_hull_meV_per_atom": 7, "band_gap_eV": 0.98, "band_gap_with_spin_orbit_eV": 0.73, "magnetic_order": "none"}, "notes_on_the_results": {"notes": ["With 2% less and more volume (steps of 0.02 in ln V), and the shape and atoms relaxed, the pressure changes by +0.92 and −0.84 GPa, which is a bulk modulus of 43.8 GPa.", "The r²SCAN+rVV10 gap changes by +43 meV when squeezed and by −46 meV when stretched, so dE/d ln V is −2.22 eV and dE/dP is 50.6 meV per GPa.", "The least direct gap is given no slope, since the cell folds the bands of a smaller one.", "The remaining notes are on the crystal's structure and ground state.", "The ground state's band edges weren't searched for again with spin–orbit coupling, so its gap with that may be too wide."]}, "run_times": {"this_property": ["r²SCAN+rVV10 relaxation in a fixed cell, 3 runs (16 atoms, 4×4×4 k-mesh): from 9 s (1 step) to 19 s (3 steps) on 16 vCPUs (AMD EPYC), summing to 46 s.", "r²SCAN+rVV10 single point with band energies, 3 runs (16 atoms, bands at 8 k-points): from 12 s (16 k-points) to 30 s (4×4×4 k-mesh) on 4 vCPUs (AMD EPYC), summing to 72 s.", "Together these used 17 vCPU-minutes."]}}